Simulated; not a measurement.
{"formula": "Ca2Pt2Zn", "space_group": "C2/c", "property": "relaxed structure and formation energy", "method": {"name": "r²SCAN", "program": "our DFT code", "known_error": "On alloys and other crystals with few anions or none in our tests, it missed measured formation enthalpies by 0.05 eV per atom and volumes by 1.5% on average. Its competing phases and elements may have used any of our builds. Put on one zero, their energies agreed within 0.13 meV per atom in nine of ten, but about one magnetic run in fifty ended in another state."}, "notes": ["A learned potential took the relaxation's first steps, and DFT finished it. No distortion of lower symmetry was looked for, except any that an order of spins or orbitals brings, so the crystal may be unstable against one.", "The values with spin–orbit coupling rest on a further run, with no atom moved. All the others leave it out. In our tests on six compounds, our DFT code and VASP differed by 0.01 eV per atom on average in the coupling's effect on the formation energy.", "The hull is built from a list of measured and predicted phases of these elements, in the same method. Most of those were relaxed by a learned potential and then loosely by DFT, which in a few left the potential's cell as it was.", "In our tests the cohesive energies of 22 transition metals missed by 0.4 eV per atom on average, and a compound carries its elements' errors in proportion.", "The states at the Fermi level are averaged over about 0.1 eV.", "The formation energy is relative to fcc Ca, fcc Pt and hcp Zn."], "values": {"formation_energy_eV_per_atom": -0.944, "energy_above_hull_meV_per_atom": 8, "cohesive_energy_eV_per_atom": 4.34, "band_gap_eV": 0.0, "states_at_fermi_level_per_eV_per_atom": 0.34, "unenhanced_sommerfeld_coefficient_mJ_per_K2_per_mol_of_atoms": 0.8, "density_g_per_cm3": 8.44, "volume_Å3_per_atom": 21.07, "magnetic_order": "none", "formation_energy_with_spin_orbit_eV_per_atom": -0.915, "band_gap_with_spin_orbit_eV": 0.0, "states_at_fermi_level_with_spin_orbit_per_eV_per_atom": 0.33, "dimensions_of_bonding": 3, "is_polar": false, "nearest_neighbours_Å": {"Pt–Zn": 2.55, "Ca–Pt": 2.99}, "neighbours": {"Ca": "6 Pt at 2.99 to 3.13 Å, 4 Zn at 3.25 to 3.43 Å and 5 Ca at 3.57 to 3.67 Å", "Pt": "2 Zn at 2.55 and 2.58 Å, 2 Pt at 2.67 and 3.00 Å and 6 Ca at 2.99 to 3.13 Å", "Zn": "4 Pt (2 at 2.55 and 2 at 2.58 Å) and 8 Ca at 3.25 to 3.43 Å [distorted icosahedron]"}, "lowest_mixture_of_other_formulas": [{"formula": "Ca3Pt3Zn", "space_group": "Cmcm", "share_of_atoms": 0.7, "formation_energy_eV_per_atom": -0.95, "structure_is_from": "Alexandria"}, {"formula": "CaPtZn", "space_group": "Pnma", "share_of_atoms": 0.3, "formation_energy_eV_per_atom": -0.862, "structure_is_by_analogy": true}], "energy_above_that_mixture_meV_per_atom": -20}, "structure": {"cell": {"a": 9.855, "b": 5.582, "c": 7.882, "beta": 103.63}, "sites": [["Ca", "8f", 0.1495, 0.1392, 0.1489], ["Pt", "8f", 0.132, 0.3623, 0.5077], ["Zn", "4e", 0, 0.6195, 0.25]], "relaxed_in": "r²SCAN", "before_relaxation": {"source": "a calculated one from the Alexandria database", "space_group": "C2/c", "cell": {"a": 9.946, "b": 5.602, "c": 7.971, "beta": 103.87}, "sites": [["Ca", "8f", 0.1495, 0.1404, 0.1493], ["Pt", "8f", 0.1324, 0.3622, 0.5074], ["Zn", "4e", 0, 0.6244, 0.25]]}}, "notes_on_the_results": {"notes": ["The crystal lies 8 meV per atom above another structure of this formula, one built by analogy with a form of Ca₂MgPt₂, in space group Immm. That structure has a formation energy of −0.952 eV per atom and 20.8 Å³ per atom, and is listed with 5 atoms in its primitive cell. On its own mesh of k-points, that structure's gap is zero in r²SCAN.", "No lower state came from starting with parallel spins."]}, "run_times": {"relaxation_and_ground_state": ["The learned potential PET-MAD, first guess at the structure, which DFT may not use (10 atoms): 14 s on 4 vCPUs (AMD EPYC).", "Our DFT code, r²SCAN single point, 2 runs (10 atoms): 16 s (48 k-points, spin-polarised) and 16 s (192 k-points, light settings) on 4 vCPUs (AMD EPYC).", "Our DFT code, r²SCAN single point, 3 runs (10 atoms): from 9 s to 11 s (both of those: 192 k-points, spin-polarised, light settings) on 16 vCPUs (AMD EPYC), summing to 30 s.", "Our DFT code, r²SCAN relaxation (10 atoms, 200 k-points, 5 steps): 10 s on 16 vCPUs (AMD EPYC).", "Our DFT code, r²SCAN single point with band energies (10 atoms, 200 k-points, bands at 297 k-points): 19 s on 16 vCPUs (AMD EPYC).", "Our DFT code, r²SCAN single point with density of states (10 atoms, 108 k-points, 864-point k-mesh for the density of states): 10 s on 16 vCPUs (AMD EPYC).", "Our DFT code, r²SCAN+SOC single point with density of states (10 atoms, 108 k-points, 864-point k-mesh for the density of states): 65 s on 16 vCPUs (AMD EPYC).", "Together these used 39 vCPU-minutes."]}}